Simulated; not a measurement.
{"formula": "SrCa2ZnN", "space_group": "P4/mmm", "property": "orbital make-up of the electronic states", "method": {"name": "r²SCAN+rVV10, with Löwdin's projections of the states", "program": "our DFT code", "known_error": "In our tests on 61 crystals, our DFT code and VASP agreed within 0.05 eV on a centre and 1 point on a share nine times in ten, but another choice of orbitals often changes a share by 10 to 60% of itself, and typically moves a centre by 0.1 eV, or by 0.3 for an early metal's d and 0.7 for a metal's p."}, "notes": ["Our DFT code projects the states on free atoms' orbitals, made orthogonal by Löwdin's method, and our own script averages over energy, so counts and shares are approximate.", "A shell's centre is the mean energy of the middle 80% of its filled states, over all its element's atoms, and its marks are the means around their 10% and 90% points. Its count includes its share of the bonds, so a formally empty shell has one too.", "What a shell has below the lowest energy that is counted, as in the 2s bands of N, O and F, is left out, so its count can be short.", "In our tests against measurement (in arXiv:1505.05245 and arXiv:2007.11150), r²SCAN put the d states of Zn and Cd 1.6 to 3.2 eV too high.", "Energies are from the Fermi level, and states are counted down to −12 eV, or −17 for Zn 3d. A shell may have gaps between its marks, so its centre is a mean and needn't be a level. Weight in a distant band can pull a mark far out, and the centre too.", "Densities of states are of both spins, and are converged to about 5%, except beside narrow peaks and in dips. Those at the Fermi level are averaged over about 0.1 eV, so beside a steep edge they take in its tail.", "The empty d shells of Sr and Ca are projected on for the shares, and not for the counts.", "The d shells of Sr and Ca are wide enough to take in part of the neighbours' states, so their weight at the Fermi level can be too high."], "caution": "Some of these results are doubtful; see the notes after them.", "values": {"filled_shells": {"Zn 3d": {"electrons_per_atom": 10.0, "centre_eV": -7.13, "lower_mark_eV": -7.2, "upper_mark_eV": -7.1}, "N 2p": {"electrons_per_atom": 4.9, "centre_eV": -1.91, "lower_mark_eV": -2.7, "upper_mark_eV": -1.0}}, "states_at_the_fermi_level_per_eV_per_atom": 0.071, "mean_states_per_eV_per_atom_in_ranges_from_the_fermi_level": {"−1.5 to 0 eV": 0.53, "−0.3 to 0 eV": 0.13, "0 to 0.3 eV": 0.31, "0 to 1.5 eV": 0.41}, "shares_at_the_fermi_level_percent": {"Ca 3d": 30, "Sr 4d": 12, "N 2p": 6, "the rest": 52}, "states_at_the_fermi_level_per_eV_per_atom_of_its_element": {"Sr 4d": 0.041, "Ca 3d": 0.054, "Zn 3d": 0.0, "N 2p": 0.02}}, "structure": {"cell": {"a": 4.875, "c": 5.2}, "sites": [["Sr", "1a", 0, 0, 0], ["Ca", "2e", 0, 0.5, 0.5], ["Zn", "1c", 0.5, 0.5, 0], ["N", "1b", 0, 0, 0.5]], "relaxed_in": "r²SCAN+rVV10", "starting_structure": "a calculated one from the Alexandria database"}, "ground_state": {"method": "r²SCAN+rVV10", "program": "our DFT code", "energy_above_hull_meV_per_atom": 85, "magnetic_order": "antiferromagnetic"}, "notes_on_the_results": {"notes": ["Within 1.5 eV of the Fermi level the density of states, per eV and atom and averaged over about 0.1 eV, is highest (0.93) at +0.50 eV. It stays above half of that from +0.33 to +0.88 eV. Within 1.5 eV of the Fermi level it is lowest (0.060) at −0.05 eV.", "The rest of the states lies in shells that aren't named, such as most elements' outer s, or in no orbital, as between the atoms. At the Fermi level it is so large that the named shells are a poor description. Most metals' empty p shells aren't projected on, so their neighbours' counts and shares take in part of that weight.", "The remaining notes are on the crystal's structure and ground state.", "Only some starts reach its moments, and DFT often gives such a metal moments that the real one lacks, so this one's may not be real.", "The ground state's bands, in r²SCAN+rVV10, touch or overlap only slightly, and that functional can close a real gap."]}, "run_times": {"this_property": ["Our DFT code, r²SCAN+rVV10 single point with density of states, 2 runs (10 atoms, 7×7×7 k-mesh, 13×13×13 k-mesh for the density of states, spin-polarised): 53 to 54 s each on 16 vCPUs (Intel Xeon).", "Of these, the runs added for the analysis of the shells (methods run: r²SCAN+rVV10) used 14 vCPU-minutes.", "Of these, the runs added for the analysis of the Fermi level (methods run: r²SCAN+rVV10) used 14 vCPU-minutes.", "A calculation may also rest on runs that weren't added for it."]}}